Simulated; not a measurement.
{"formula": "BiSBr", "space_group": "Pnma", "property": "large polarons", "method": {"name": "r²SCAN+rVV10, by Fröhlich's model and Feynman's solution of it, from the band masses, the Born charges and the vibrations at Γ, with the response to a field in r²SCAN", "program": "dft", "known_error": "In our tests on six simple semiconductors and halides, the electrons' coupling lay within 20% of the value that follows from measurements in five (listed by Devreese, arXiv:cond-mat/0004497) and was half of it in CuCl (whose measured phonon we took from memory), and holes, edges of d or f bands and compounds of Pb, Bi or Po weren't tested."}, "notes": ["Spin–orbit coupling is left out. Where an edge is made of the levels of Bi or Br, other than s levels, it can change that carrier's mass severalfold, and the other values change with the mass.", "Masses are in electron masses, at the polar phonons' energy from each band edge, and α is the Fröhlich coupling. The model leaves out short-range forces, which can trap a carrier whatever its α.", "Here k is in the reciprocal vectors of the cell that is given.", "The remaining notes are on the crystal's structure and ground state.", "Without spin–orbit coupling, the gap in r²SCAN+rVV10 of a compound of Pb, Bi or Po can be far wider than the real one, as it is in PbTe and Bi₂Te₃.", "With spin–orbit coupling a gap in r²SCAN+rVV10 is usually too narrow, so it needn't be nearer the real one than the gap without."], "values": {"electron_frohlich_coupling": 1.89, "electron_polaron_binding_meV": 35, "electron_polaron_mass_m_e": 0.65, "hole_frohlich_coupling": 2.58, "hole_polaron_binding_meV": 49, "hole_polaron_mass_m_e": 1.7, "mean_longitudinal_polar_phonon_meV": 18}, "structure": {"cell": {"a": 8.23, "b": 4.06, "c": 9.821}, "sites": [["Bi", "4c", 0.1366, 0.25, 0.132], ["S", "4c", 0.3344, 0.25, 0.4483], ["Br", "4c", 0.0106, 0.25, 0.6742]], "relaxed_in": "r²SCAN+rVV10", "starting_structure": "a calculated one from the Materials Project"}, "ground_state": {"method": "r²SCAN+rVV10", "program": "dft", "energy_above_hull_meV_per_atom": 0, "magnetic_order": "none"}, "notes_on_the_results": {"notes": ["ε∞ is 7.50 and ε₀ is 35.4, and 1/ε∞ − 1/ε₀, as a mean over directions, is 0.0988. The longitudinal polar modes that screen most lie between 10 and 36 meV. One mean stands for them only roughly.", "Electrons, at a point near k = (0.22, 0, 0.36): the conductivity mass is 0.44, and α uses ⟨√m⟩² = 0.46. Summed over the polar modes, α is 1.89, and with a mean phonon of 18 meV the length √(ħ/2mω) is 21.3 Å. The polaron is bound by 34.9 meV, and its mass is 0.65. With the band's anisotropy, the coupling adds to the polaron's mass, to first order, as α = 2.12 would in a round band. By direction and band, the masses run from about 0.25 to 1.1 or more, so one mass stands for them only roughly.", "Holes, at a point near k = (0, 0.19, 0): the conductivity mass is 0.97, and α uses ⟨√m⟩² = 0.87. Summed over the polar modes, α is 2.58, and with a mean phonon of 18 meV the length √(ħ/2mω) is 15.5 Å. The polaron is bound by 49.0 meV, and its mass is 1.7. Another valley at a point near k = (0.39, 0, 0), 0.05 eV further from the gap, is left out.", "Each band within 0.12 eV of an edge is calculated out to 0.4 Å⁻¹ from it, and interpolated smoothly between the calculated directions. The conductivity mass is from the carriers' mean squared speed in those bands, by Boltzmann's weights. Their kT is set to two fifths of the phonons' energy, so that a parabolic band's current would be carried at that energy.", "For the coupling and the range of masses, a band is taken as a parabola in each direction, which understates α and the polaron's mass where it flattens further out. Where it doesn't reach the phonons' energy, the parabola is fitted where it comes nearest to that, and is rough. In the coupling, a split-off band counts by its Boltzmann factor at 300 K, or is left out if it's over 0.04 eV away and flat in some direction. A polaron's mass is the conductivity mass times the factor that Feynman's whole solution gives for the ellipsoid that best fits its band."]}, "run_times": {"this_property": ["r²SCAN+rVV10 finite-difference Γ-point phonons with their ground state (12 atoms, 60 k-points): 47 s on 16 vCPUs (AMD EPYC).", "r²SCAN DFPT permittivity and Born charges with their ground state (12 atoms, 60 k-points, further k-points of its own for the field's response): 15 s on 16 vCPUs (Intel Xeon).", "r²SCAN+rVV10 single point with band energies, 3 runs (12 atoms, 36 k-points): from 8 s (bands at 38 k-points) to 12 s (bands at 99 k-points) on 16 vCPUs (AMD EPYC), summing to 31 s.", "r²SCAN+rVV10 single point with band energies, 6 runs (12 atoms, 36 k-points): from 8 s (bands at 1 k-point) to 12 s (bands at 28 k-points) on 4 vCPUs (AMD EPYC), summing to 60 s.", "r²SCAN+rVV10 single point with band energies, 2 runs (12 atoms, 36 k-points, bands at 10 k-points): 11 to 20 s each on 4 vCPUs (Intel Xeon).", "Together these used 31 vCPU-minutes."]}}